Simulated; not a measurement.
{"formula": "Mg2Rh5GeB2", "space_group": "P4/mbm", "property": "barrier to an atom's migration", "of": {"atom": "B", "mechanism": "vacancy", "path": "the easiest that leads in all three directions"}, "method": {"name": "r²SCAN in a supercell, on paths from nudged elastic bands in the learned potential PET-MAD", "program": "The DFT code, with UPET 0.3.1 and ASE 3.30 for the paths", "known_error": ""}, "notes": ["The barrier is the least energy, above the lowest form of one isolated vacancy, at which the hops that were found join into one network in three directions. The energy to make the vacancy, its binding to other defects, and zero-point motion are left out.", "The supercell has 60 atoms and repeats every 8.7 Å, with the crystal's lattice held. The vacancy is neutral, since the crystal is a metal.", "The potential's own figures and the size corrections come from structures that the learned potential PET-MAD relaxed and DFT didn't. The potential was trained on r²SCAN.", "Each energy has its own size correction, for the strain between the defect and its periodic copies, which the potential finds in a cell of 240 atoms.", "The search follows a limited number of forms and hops, and can miss a lower path.", "Fixed settings of the search for hops, unless a run says otherwise: BFGS relaxes the defect's forms to 0.015 eV/Å or for 150 steps, whichever comes first. Each hop is first relaxed halfway along, in up to 5 of the roomiest ways past the atoms in between. Only hops that may bear on a barrier, and a few more, get a band, by one of those ways. Another way gets one only if its middle lies below that band's top, so a lower way can be missed. A band starts with 5 to 9 images between its ends, and has springs of 1 eV/Å² and the improved tangent. FIRE moves it to 0.3 eV/Å or for 25 steps, and then, with its top image climbing and looser limits for the others, to 0.04 eV/Å or for 80 steps. A band that passes a resting place is split there. A top image that hasn't settled is then moved on its own, by BFGS. A hop is given up if its ends relax to other places, if over 0.12 eV/Å is left on its top image, or if an atom jumps over 2.2 Å between images. In a larger cell BFGS relaxes each form and saddle to 0.01 eV/Å or for 110 steps, with a saddle kept from moving along its unstable mode, or along its band if none is found. It counts as lost there if its fastest atom's distance to one of its 4 nearest neighbours changes by over 0.3 Å. Any band still running 120 minutes into the search is stopped, and so is any relaxation at 180 minutes.", "Fixed settings of the denser bands in PET-MAD: up to 12 hops that still have no saddle, and may decide the easiest path or the barrier that was asked for, get such bands from two starts, and keep the lower. Those have 7 to 35 images between their ends, whatever number the run has set, and springs of 5 eV/Å². FIRE moves them whole for up to 250 steps, and only then do their top images climb, by BFGS. They are given up 220 minutes into the search, and in this potential the search's other two limits on time are 180 minutes longer than usual.", "Fixed settings of DFT's correction of a hop: it takes up to 10 quasi-Newton steps, which start from the potential's force constants and move no atom over 0.2 Å. They end once the next is predicted to change the energy by under 0.02 eV, or 0.06 after the last that is allowed, and that change is added. A saddle whose first forces reach 0.15 eV/Å (rms) is also tested by a step off it, if any step is left."], "caution": "Some of these results are doubtful; see the notes after them.", "structure": {"cell": {"a": 9.331, "c": 2.909}, "sites": [["Mg", "4g", 0.1746, 0.6746, 0], ["Rh", "2c", 0, 0.5, 0.5], ["Rh", "8j", 0.0726, 0.2131, 0.5], ["Ge", "2a", 0, 0, 0], ["B", "4g", 0.375, 0.875, 0]], "relaxed_in": "r²SCAN", "starting_structure": "a measured one from the Crystallography Open Database"}, "values": {"barrier_in_all_three_directions_eV": 3.56, "hops_calculated_in_DFT": [{"between": "two B sites", "length_Å": 5.22, "direction": "along ⟨210⟩", "saddle_above_the_lowest_form_eV": 3.56}, {"between": "two B sites", "length_Å": 5.97, "saddle_above_the_lowest_form_eV": 3.8}], "neighbours_of_the_moving_atom": {"at_the_limiting_saddle": "2 Rh at 1.85 to 2.00 Å and 1 Mg at 2.09 Å", "nearest_other_atom_there": "Rh at 2.37 Å", "nearest_Rh_there_had_they_not_moved": "1.37 to 2.13 Å", "nearest_Rh_when_it_is_on_its_lattice_site": "6 at 2.15 to 2.20 Å"}, "size_correction_in_the_barrier_eV": -0.08, "by_the_learned_potential_alone": {"barrier_in_all_three_directions_eV": 3.35, "energies_along_the_limiting_hop_without_size_correction_eV": [0.0, 0.68, 1.91, 2.71, 2.43, 2.23, 2.83, 3.44, 2.65, 0.87, 0.0], "limiting_hop_bows_by_Å": 0.8}}, "ground_state": {"method": "r²SCAN", "program": "dft", "energy_above_hull_meV_per_atom": 0, "magnetic_order": "none"}, "notes_on_the_results": {"notes": ["For the vacancy, DFT's energy is that of a structure which the potential relaxed and DFT didn't, since DFT's forces on it were already small. The path also needs 1 other kind of hop, with a lower saddle, which this calculation left to the potential.", "In the potential, and before any correction for the cell's size, the limiting hop has a resting place on the way, 1.21 eV below the saddle.", "On the potential's vacancy and saddle, r²SCAN found forces of 0.09 eV/Å (rms). Relaxing the saddle in r²SCAN moved atoms by up to 0.07 Å. That took 1 step for the saddle.", "Of 5 candidate hops, the potential has a finished band for 4. The search dropped 1 of the 5 beforehand, for lying over about 5 eV halfway or for sliding to another resting place. With no correction for the cell's size, it has the limiting hop's top at 3.44 eV. The lowest hops that this calculation left to the potential are one of 2.91 Å along c, with its top at 2.44 eV; one of 3.30 Å along ⟨110⟩, at 3.50 eV.", "The easiest path, which crosses the crystal along c, takes 2.34 eV, by a calculation that rests partly on structures which only the potential relaxed.", "The potential's own barrier is rough, as any over 3 eV is, since a potential learns few cells that are so squeezed.", "In the supercell the potential has 2.44 eV for the saddle that limits its own easiest path, and on the same structures, with no atom moved, a second potential, PET-OMat, has 2.64 eV."]}, "run_times": {"this_property": ["The learned potential PET-MAD, relaxations and nudged elastic bands for a vacancy's hops, then single points of the smaller cell in PET-OMat (59 atoms, at least 4 paths, minima and saddles relaxed again with 239 atoms): 24 min on 16 vCPUs (AMD EPYC).", "The learned potential PET-MAD, finite-difference Hessian to precondition DFT's steps, 3 runs (59 atoms): 64 to 86 s each on 4 vCPUs, summing to 3.6 min.", "r²SCAN single point (59 atoms, 5×5×5 k-mesh): 1.8 min on 16 vCPUs (AMD EPYC).", "r²SCAN single point, 4 runs (59 atoms, 5×5×5 k-mesh): 2.8 to 3.0 min each on 16 vCPUs (AMD EPYC), summing to 12 min.", "Together these used 10 vCPU-hours."]}}